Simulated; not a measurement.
{"formula": "Sr2PdIn3", "space_group": "P6_3/mmc", "property": "orbital make-up of the electronic states", "method": {"name": "r²SCAN, with Löwdin's projections of the states", "program": "our DFT code", "known_error": "In our tests on 61 crystals, our DFT code and VASP agreed within 0.05 eV on a centre and 1 point on a share nine times in ten, but another choice of orbitals often changes a share by 10 to 60% of itself, and typically moves a centre by 0.1 eV, or by 0.3 for an early metal's d and 0.7 for a metal's p."}, "notes": ["Our DFT code projects the states on free atoms' orbitals, made orthogonal by Löwdin's method, and our own script averages over energy, so counts and shares are approximate.", "A shell's centre is the mean energy of the middle 80% of its filled states, over all its element's atoms, and its marks are the means around their 10% and 90% points. Its count includes its share of the bonds, so a formally empty shell has one too.", "Energies are from the Fermi level, and states are counted down to −12 eV, or −17 for In 5s and In 5p. A shell may have gaps between its marks, so its centre is a mean and needn't be a level. Weight in a distant band can pull a mark far out, and the centre too.", "Densities of states are of both spins, and are converged to about 5%, except beside narrow peaks and in dips. Those at the Fermi level are averaged over about 0.1 eV, so beside a steep edge they take in its tail.", "The rest of the states lies in shells that aren't named, such as most elements' outer s, or in no orbital, as between the atoms. Most metals' empty p shells aren't projected on, so their neighbours' counts and shares take in part of that weight.", "The empty d shell of Sr is projected on for the shares, and not for the counts.", "The d shell of Sr is wide enough to take in part of the neighbours' states, so its weight at the Fermi level can be too high.", "These states are calculated without spin–orbit coupling, which would split In 5p."], "caution": "The crystal's structure or ground state is in some doubt; see the notes after the results.", "values": {"filled_shells": {"Pd 4d": {"electrons_per_atom": 9.4, "centre_eV": -2.83, "lower_mark_eV": -3.7, "upper_mark_eV": -2.1}, "In 5s": {"electrons_per_atom": 1.3, "centre_eV": -5.51, "lower_mark_eV": -8.0, "upper_mark_eV": -1.8}, "In 5p": {"electrons_per_atom": 2.5, "centre_eV": -2.34, "lower_mark_eV": -6.1, "upper_mark_eV": -0.4}}, "states_at_the_fermi_level_per_eV_per_atom": 0.43, "mean_states_per_eV_per_atom_in_ranges_from_the_fermi_level": {"−1.5 to 0 eV": 0.5, "−0.3 to 0 eV": 0.42, "0 to 0.3 eV": 0.47, "0 to 1.5 eV": 0.48}, "shares_at_the_fermi_level_percent": {"In 5p": 48, "Sr 4d": 30, "Pd 4d": 9, "In 5s": 7, "the rest": 6}, "states_at_the_fermi_level_per_eV_per_atom_of_its_element": {"Sr 4d": 0.39, "Pd 4d": 0.22, "In 5s": 0.059, "In 5p": 0.42}}, "structure": {"cell": {"a": 6.181, "c": 9.466}, "sites": [["Sr", "4f", "1/3", "2/3", 0.0565], ["Pd", "2a", 0, 0, 0], ["In", "6h", 0.8384, 0.6768, 0.25]], "relaxed_in": "r²SCAN", "starting_structure": "a calculated one from the Alexandria database"}, "ground_state": {"method": "r²SCAN", "program": "our DFT code", "energy_above_hull_meV_per_atom": 68, "magnetic_order": "none"}, "notes_on_the_results": {"notes": ["Within 1.5 eV of the Fermi level the density of states, per eV and atom and averaged over about 0.1 eV, is highest (0.63) at +1.10 eV. Within 1.5 eV of the Fermi level it is lowest (0.36) at +0.50 eV.", "The remaining notes are on the crystal's structure and ground state.", "Another structure of this formula, one from Alexandria in space group Cm, lies 45 meV per atom below the crystal."]}, "run_times": {"this_property": ["Our DFT code, r²SCAN single point with density of states, 2 runs (12 atoms, 196 k-points, 1,008-point k-mesh for the density of states): 18 to 31 s each on 16 vCPUs (Intel Xeon).", "Of these, the runs added for the analysis of the shells (methods run: r²SCAN) used 4.8 vCPU-minutes.", "Of these, the runs added for the analysis of the Fermi level (methods run: r²SCAN) used 8.3 vCPU-minutes.", "A calculation may also rest on runs that weren't added for it."]}}